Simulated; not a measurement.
{"formula": "Y3GaO", "space_group": "Pm-3m", "property": "Bader charges", "method": {"name": "r²SCAN, with Bader's analysis of the density", "program": "our DFT code", "known_error": "In our tests on over 100 crystals, our DFT code's and VASP's mean charges of an element differed by 0.01 e in the median, and by about 0.3 e at most, in perchlorates, where our DFT code's match a calculation with all the electrons."}, "notes": ["A Bader charge is not an oxidation state: in a salt it's usually smaller, and in an alloy it also counts how the atoms share the space.", "Our own script averages the atoms' charges, and gives any maximum of the density on a bond between two like atoms of a non-metal or metalloid to those atoms.", "Electrons between the atoms, as in an electride, count as an atom's unless the density has a maximum there."], "structure": {"cell": {"a": 4.688}, "sites": [["Y", "3c", 0, 0.5, 0.5], ["Ga", "1a", 0, 0, 0], ["O", "1b", 0.5, 0.5, 0.5]], "relaxed_in": "r²SCAN", "starting_structure": "a calculated one from the Alexandria database"}, "values": {"mean_charges_e": {"Y": 1.31, "Ga": -2.3, "O": -1.62}, "mean_basin_volumes_Å3": {"Y": 17.9, "Ga": 37.1, "O": 12.3}}, "ground_state": {"method": "r²SCAN", "program": "our DFT code", "energy_above_hull_meV_per_atom": 89, "magnetic_order": "none"}, "notes_on_the_results": {"notes": ["The remaining notes are on the crystal's structure and ground state.", "Another structure of this formula, one from Alexandria in space group Cmcm, lies 53 meV per atom below the crystal."]}, "run_times": {"this_property": ["Our DFT code, r²SCAN single point with Bader charges (5 atoms, 864 k-points): 7 s on 4 vCPUs (AMD EPYC)."]}}